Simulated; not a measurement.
{"formula": "Li4SeO5", "space_group": "C2/c", "property": "lattice thermal conductivity", "of": {"temperature_K": 600}, "method": {"name": "the phonons' Boltzmann equation with three-phonon, four-phonon and isotope scattering, and wave-like tunnelling between branches, on forces from r²SCAN", "program": "The DFT code, phono3py 4.13 and FourPhonon 1.3, with our own scripts for the force constants", "known_error": "In our test of r²SCAN near 300 K on 7 crystals with such strongly damped phonons, it was typically a factor of 1.4 from the measured value, and mostly too low."}, "notes": ["The crystal is taken as perfectly ordered, and any mixing of its elements on one kind of site, as in a solid solution, would usually lower the conductivity, and greatly if their masses differ widely.", "The conductivity is a mean over directions, for the perfect lattice as it is at 0 K, whether or not that survives to this temperature.", "The force constants were fitted to the forces in 70 randomly displaced supercells, with Born charges found by perturbation theory with r²SCAN.", "The strongest bonds set the cubic forces' share, which says little of a loosely held atom.", "The carriers' medians are weighted by the heat that each mode carries, and that of the free path needn't be the product of the other two. These medians follow whichever modes still carry the heat, so more scattering can raise them.", "Branches are counted from the lowest at each wavevector.", "The phonons' mesh has 350 wavevectors, and a listed mode's share of the heat is that of all its equivalent wavevectors together. The modes nearest Γ also stand for the longer waves that the mesh misses, so their shares, and those of the lowest frequencies, depend on the mesh.", "Tunnelling between branches is in the conductivity, and is left out of the shares of the heat and of the medians.", "An element's sites are numbered in the order in which the structure lists them.", "Wavevectors q are in the reciprocal axes of the conventional cell.", "The remaining notes are on the crystal's structure and ground state.", "The gap in r²SCAN is typically 20 to 30% too narrow, by our tests."], "caution": "Some of these results are doubtful; see the notes after them.", "values": {"conductivity_W_per_m_K": 4.0, "conductivity_by_axis_W_per_m_K": {"a": 5.3, "b": 3.1, "c": 3.8}, "principal_conductivities_W_per_m_K": [3.1, 3.1, 5.7], "isotopically_pure_conductivity_W_per_m_K": 4.0, "conductivity_in_100_nm_grains_W_per_m_K": 3.3, "conductivity_by_axis_within_one_100_nm_grain_W_per_m_K": {"a": 4.4, "b": 2.6, "c": 3.0}, "frequency_below_which_heat_is_carried_in_100_nm_grains_cm-1": {"50%": 87, "90%": 216}, "percent_of_heat_by_the_lowest_three_branches_in_100_nm_grains": 76, "lattice_thermal_diffusivity_mm2_per_s": 1.0, "isochoric_heat_capacity_MJ_per_m3_K": 3.9, "heat_carriers": {"median_free_path_nm": 17, "median_speed_km_per_s": 3.8, "median_lifetime_ps": 4.0, "percent_of_heat_capacity_that_carries_half_the_heat": 0.64}, "frequency_below_which_heat_is_carried_cm-1": {"50%": 77, "90%": 163}, "percent_of_heat_by_frequency_cm-1": {"0 to 50": 25, "50 to 100": 43, "100 to 150": 20, "150 to 200": 3, "200 to 250": 2, "250 to 300": 1, "300 to 350": 0, "350 to 400": 1, "400 to 450": 1, "over 450": 4}, "percent_of_heat_by_branch": {"1": 28, "2": 32, "3": 20, "4": 5, "5": 4, "6": 1, "7 to 60": 9}, "modes_that_carry_the_most_heat": [{"branch": 1, "at": "q = (0, 0, 1/5)", "equivalent_wavevectors": 2, "frequency_cm-1": 31, "speed_km_per_s": 3.9, "lifetime_ps": 39, "percent_of_heat": 4.4}, {"branch": 2, "at": "q = (1/5, 0, 0)", "equivalent_wavevectors": 2, "frequency_cm-1": 35, "speed_km_per_s": 4.7, "lifetime_ps": 23, "percent_of_heat": 3.3}, {"branch": 2, "at": "q = (0, 1/7, 0)", "equivalent_wavevectors": 2, "frequency_cm-1": 42, "speed_km_per_s": 4.9, "lifetime_ps": 17, "percent_of_heat": 3.0}, {"branch": 2, "at": "q = (1/5, 1/7, 0)", "equivalent_wavevectors": 4, "frequency_cm-1": 42, "speed_km_per_s": 4.2, "lifetime_ps": 14, "percent_of_heat": 3.0}, {"branch": 1, "at": "q = (0, 1/7, 0)", "equivalent_wavevectors": 2, "frequency_cm-1": 23, "speed_km_per_s": 2.7, "lifetime_ps": 42, "percent_of_heat": 2.2}, {"branch": 2, "at": "q = (1/5, 1/7, −1/5)", "equivalent_wavevectors": 4, "frequency_cm-1": 54, "speed_km_per_s": 4.3, "lifetime_ps": 10, "percent_of_heat": 2.2}, {"branch": 3, "at": "q = (1/5, 1/7, 0)", "equivalent_wavevectors": 4, "frequency_cm-1": 78, "speed_km_per_s": 6.5, "lifetime_ps": 3.8, "percent_of_heat": 1.9}, {"branch": 3, "at": "q = (0, 1/7, 1/5)", "equivalent_wavevectors": 4, "frequency_cm-1": 74, "speed_km_per_s": 5.9, "lifetime_ps": 4.2, "percent_of_heat": 1.9}], "heat_capacity_weighted_anharmonic_linewidth_percent_of_frequency": 7.2, "that_linewidth_without_four_phonon_scattering_percent": 4.4, "cubic_forces_at_classical_thermal_displacements_percent_of_harmonic": 22, "four_phonon_percent_of_heat_carrying_phonons_scattering": 14, "tunnelling_percent_of_conductivity": 20}, "structure": {"cell": {"a": 8.692, "b": 5.725, "c": 7.797, "beta": 98.22}, "sites": [["Li", "8f", 0.1063, 0.1717, 0.4432], ["Li", "8f", 0.1984, 0.3354, 0.1464], ["Se", "4e", 0, 0.6714, 0.25], ["O", "4e", 0, 0.3711, 0.25], ["O", "8f", 0.0889, 0.1785, 0.9265], ["O", "8f", 0.178, 0.3288, 0.6596]], "relaxed_in": "r²SCAN", "starting_structure": "a calculated one from the Materials Project"}, "ground_state": {"method": "r²SCAN", "program": "dft", "energy_above_hull_meV_per_atom": 0, "magnetic_order": "none"}, "notes_on_the_results": {"notes": ["The direction of the lowest principal value lies 22° from the normal to a and b.", "The conductivity would be 14% higher without four-phonon scattering, and unchanged in the relaxation-time approximation.", "Our own correction for the longest sound waves, which phono3py's mesh samples poorly, gives 12% of the conductivity.", "The grains' walls are taken to scatter every phonon. The conductivity in grains includes 0.79 W/(m K) of tunnelling, which was calculated again with the walls' scattering added to the modes' widths. The values by axis within one grain include tunnelling.", "Tunnelling isn't calculated again for the mean values without four-phonon scattering and with one isotope of each element, but is held at 0.79 W/(m K).", "By the fitted force constants, the lowest optical mode at Γ is 122 cm⁻¹, moving the atoms mostly along a, with 50% of its kinetic energy on Se and 44% on O (18% on O3 and 14% on O2); and the lowest mode of the waves that double the cell, at q = (0, 0, 1/2), is 74 cm⁻¹, with 43% of its kinetic energy on O (17% on O2 and 16% on O3), 42% on Se and 15% on Li. A mode can be low because its atoms are heavy, so these shares needn't show which atom is held most loosely.", "At 600 K its phonons are strongly damped. Heat then also shifts their frequencies, which is left out, and can change the value by a third or more.", "A separate calculation of its harmonic spectrum, by frozen waves, found no imaginary mode at its own wavevectors.", "The remaining notes are on the crystal's structure and ground state.", "Learned potentials relaxed some other structures of this formula and put them higher, and DFT didn't calculate them, so one may still be lower."]}, "run_times": {"this_property": ["Drawing of randomly displaced supercells: 2 s on 4 vCPUs (Intel Xeon).", "r²SCAN single point, 70 runs: from 6 s (100 atoms, 4 k-points) to 18 s (100 atoms, 2×2×2 k-mesh) on 16 vCPUs (AMD EPYC), summing to 11 min.", "r²SCAN single point, 4 runs (60 atoms, 6 k-points): 13 to 14 s each on 4 vCPUs (AMD EPYC), summing to 53 s.", "r²SCAN DFPT permittivity and Born charges with their ground state (20 atoms, 48 k-points, further k-points of its own for the field's response): 12 s on 16 vCPUs (AMD EPYC).", "phono3py and FourPhonon, phonon Boltzmann transport with three-phonon scattering and randomly sampled four-phonon processes, after a fit of force constants to given forces (20 atoms, 350 three-phonon q-points): 6.4 min on 16 vCPUs (Intel Xeon).", "Together these used 4.7 vCPU-hours."]}}